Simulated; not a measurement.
{"formula": "C22H14O", "space_group": "P-1", "property": "relaxed structure and formation energy", "method": {"name": "r²SCAN+rVV10", "program": "dft", "known_error": "On molecular and organic crystals with hydrogen in our tests, none with a Hubbard U, it put 14 formation energies 0.1 eV per atom below their measured enthalpies, and made volumes 5% too small, on average. Its competing phases and elements may have used any of our builds. Put on one zero, their energies agreed within 0.13 meV per atom in nine of ten, but about one magnetic run in fifty ended in another state."}, "notes": ["The hull is built from a list of measured and predicted phases of these elements, in the same method. Most of those were relaxed by a learned potential and then loosely by DFT, which in a few left the potential's cell as it was.", "The formation energy leaves out zero-point energy, which matters with so much hydrogen.", "The cohesive energy is relative to free atoms, and not to free molecules.", "An organic compound can lie far above the hull and still keep, since its bonds change only over high barriers.", "The groups are judged by their atoms' distances, and leave out bonds to metals.", "A label such as C1 counts that element's sites, in the structure's order.", "The formation energy is relative to graphite, H₂ molecules and O₂ molecules.", "Our list of phases has no other structure of this formula, so none was compared.", "In a crystal of molecules, the gap in r²SCAN+rVV10 was typically 35 to 45% narrower than by G₀W₀ in our tests."], "structure": {"cell": {"a": 8.908, "b": 10.048, "c": 10.231, "alpha": 102.53, "beta": 109.86, "gamma": 114.15}, "sites": [["C", "2i", 0.0099, 0.3991, 0.3423], ["C", "2i", -0.0001, 0.8711, 0.6156], ["C", "2i", 0.0147, 0.5331, 0.3172], ["C", "2i", 0.1484, 0.4679, 0.7314], ["C", "2i", 0.1379, 0.8848, 0.1569], ["C", "2i", 0.1702, 0.2608, 0.4167], ["C", "2i", 0.1608, 0.8664, 0.6633], ["C", "2i", 0.1743, 0.3926, 0.3968], ["C", "2i", 0.1628, 0.733, 0.6864], ["C", "2i", 0.1707, 0.9179, 0.0407], ["C", "2i", 0.284, 0.4911, 0.1277], ["C", "2i", 0.2812, 0.974, 0.3075], ["C", "2i", 0.3214, 0.5955, 0.7603], ["C", "2i", 0.3305, 0.7295, 0.7389], ["C", "2i", 0.345, 0.0414, 0.0758], ["C", "2i", 0.3481, 0.3899, 0.7969], ["C", "2i", 0.3596, 0.3977, 0.1586], ["C", "2i", 0.3917, 0.642, 0.1335], ["C", "2i", 0.4206, 0.2962, 0.8287], ["C", "2i", 0.4555, 0.0979, 0.3425], ["C", "2i", 0.4522, 0.5421, 0.8025], ["C", "2i", 0.4886, 0.1344, 0.227], ["H", "2i", 0.0031, 0.9763, 0.6027], ["H", "2i", 0.0018, 0.7905, 0.1311], ["H", "2i", 0.061, 0.8485, 0.9225], ["H", "2i", 0.1438, 0.6331, 0.3378], ["H", "2i", 0.1383, 0.4461, 0.0984], ["H", "2i", 0.2974, 0.2576, 0.4571], ["H", "2i", 0.2906, 0.9664, 0.6849], ["H", "2i", 0.2558, 0.9488, 0.3984], ["H", "2i", 0.3049, 0.4945, 0.4217], ["H", "2i", 0.2741, 0.2808, 0.1532], ["H", "2i", 0.3283, 0.7114, 0.1071], ["H", "2i", 0.3342, 0.1814, 0.826], ["H", "2i", 0.371, 0.0671, -0.0146], ["H", "2i", 0.4341, 0.8312, 0.5396], ["O", "2i", 0.1652, 0.3445, 0.7549]], "relaxed_in": "r²SCAN+rVV10", "before_relaxation": {"source": "a measured one from the Crystallography Open Database", "space_group": "P-1", "cell": {"a": 9.178, "b": 10.234, "c": 10.511, "alpha": 98.75, "beta": 113.27, "gamma": 114.44}, "sites": [["C", "2i", 0.003, 0.3999, 0.3398], ["C", "2i", 0.0056, 0.8656, 0.6195], ["C", "2i", 0.0074, 0.5326, 0.3176], ["C", "2i", 0.1533, 0.4678, 0.7297], ["C", "2i", 0.155, 0.8951, 0.1653], ["C", "2i", 0.1596, 0.2612, 0.412], ["C", "2i", 0.1639, 0.8608, 0.6672], ["C", "2i", 0.1646, 0.3904, 0.3924], ["C", "2i", 0.1656, 0.7283, 0.6889], ["C", "2i", 0.1814, 0.9229, 0.0506], ["C", "2i", 0.2828, 0.4922, 0.1258], ["C", "2i", 0.2924, 0.9881, 0.3099], ["C", "2i", 0.325, 0.5925, 0.7586], ["C", "2i", 0.332, 0.7238, 0.7391], ["C", "2i", 0.3474, 0.0459, 0.0824], ["C", "2i", 0.3565, 0.3919, 0.797], ["C", "2i", 0.3587, 0.4017, 0.1585], ["C", "2i", 0.3884, 0.6394, 0.1315], ["C", "2i", 0.4297, 0.301, 0.8301], ["C", "2i", 0.4577, 0.1118, 0.3414], ["C", "2i", 0.4577, 0.5405, 0.8025], ["C", "2i", 0.4882, 0.1423, 0.2284], ["H", "2i", 0.008, 0.9546, 0.6079], ["H", "2i", 0.0432, 0.8126, 0.1445], ["H", "2i", 0.088, 0.8593, 0.9519], ["H", "2i", 0.1154, 0.6169, 0.3344], ["H", "2i", 0.1595, 0.4543, 0.0997], ["H", "2i", 0.2673, 0.2571, 0.4467], ["H", "2i", 0.2724, 0.9459, 0.6858], ["H", "2i", 0.2745, 0.9681, 0.3876], ["H", "2i", 0.2759, 0.4742, 0.4138], ["H", "2i", 0.2874, 0.3031, 0.1543], ["H", "2i", 0.3345, 0.6985, 0.1088], ["H", "2i", 0.3589, 0.2027, 0.8267], ["H", "2i", 0.3652, 0.0644, 0.0042], ["H", "2i", 0.4501, 0.8247, 0.5596], ["O", "2i", 0.174, 0.3461, 0.7551]]}}, "values": {"formation_energy_eV_per_atom": -0.012, "energy_above_hull_meV_per_atom": 179, "cohesive_energy_eV_per_atom": 5.56, "band_gap_eV": 2.6, "gap_is_direct": false, "least_direct_gap_eV": 2.66, "density_g_per_cm3": 1.37, "volume_Å3_per_atom": 9.66, "magnetic_order": "none", "covalent_groups_of_non_metals_per_formula_unit": {"C22H14O": 1}, "dimensions_of_bonding": 0, "is_polar": false, "nearest_neighbours_Å": {"C–H": 1.08, "C–C": 1.36, "C–O": 1.37}, "neighbours": {"C1, C9, C13, C14, C21 and C22": "3 C at 1.39 to 1.48 Å", "C2, C3, C5, C6, C7, C8, C10, C11, C12, C15, C17, C18, C19 and C20": "1 H at 1.08 to 1.09 Å and 2 C at 1.36 to 1.42 Å (C–C–C 117 to 121°)", "C4 and C16": "2 C at 1.36 to 1.42 Å and 1 O at 1.37 Å", "H1, H2, H3, H4, H5, H6, H7, H8, H9, H10, H11, H12, H13 and H14": "1 C at 1.08 to 1.09 Å", "O": "2 C at 1.37 Å (106° apart)"}, "lowest_mixture_of_other_formulas": [{"formula": "C", "share_of_atoms": 0.513}, {"formula": "CH4", "space_group": "I-43m", "share_of_atoms": 0.405, "formation_energy_eV_per_atom": -0.258, "structure_is_from": "the Materials Project"}, {"formula": "H2O", "space_group": "R-3", "share_of_atoms": 0.081, "formation_energy_eV_per_atom": -1.067, "structure_is_from": "the Materials Project"}], "energy_above_that_mixture_meV_per_atom": 179}, "measured": ["Measured at 298 K: a = 9.178 Å, b = 10.234 Å, c = 10.511 Å, α = 98.75°, β = 113.27° and γ = 114.44° (Paul et al., The Journal of organic chemistry, 2016; COD 4031905). The relaxed volume is 6.5% smaller. In the measured cell, the relaxed fractional coordinates put every atom but H within 0.14 Å of its measured place, and every H within 0.31 Å. A measured place of H is often rough, above all where it was found with X-rays, which hardly see H and put it too near the atom that it is bonded to."], "notes_on_the_results": {"notes": ["DFT reaches this structure both by itself and after a learned potential has taken the relaxation's first steps. No distortion of lower symmetry was looked for, except any that an order of spins or orbitals brings, so the crystal may be unstable against one.", "Its volume ends 6% smaller than in the measured structure from which it began. The calculation leaves out thermal and zero-point expansion.", "The strongest bonds, judged by their lengths, form separate C₂₂H₁₄O groups, and the shortest contact between those is H–H at 2.12 Å. Between atoms other than H it is C–O at 3.30 Å.", "No moments survive from a start with parallel spins.", "The band gap is indirect, from the zone-boundary point k = (0, 0.5, −0.5) to Γ. The least direct gap lies at a point near k = (0.07, 0.45, −0.43). Here k is in the reciprocal axes of the conventional cell."]}, "run_times": {"relaxation_and_ground_state": ["The learned potential PET-MAD, first guess at the structure, which DFT may not use (74 atoms): 78 s on 4 vCPUs (AMD EPYC).", "r²SCAN+rVV10 single point, 2 runs (74 atoms, spin-polarised): 24 s (12 k-points) and 44 s (3×3×3 k-mesh) on 16 vCPUs (Intel Xeon).", "r²SCAN+rVV10 relaxation, 5 runs (74 atoms): from 17 s (18 k-points, 2 steps) to 43 s (12 k-points, 13 steps) on 16 vCPUs, summing to 2.3 min.", "r²SCAN+rVV10 single point with band energies, 3 runs (74 atoms, 18 k-points): from 14 s (bands at 15 k-points) to 29 s (bands at 68 k-points) on 16 vCPUs (Intel Xeon), summing to 61 s.", "Together these used 77 vCPU-minutes."]}}